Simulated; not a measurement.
{"formula": "Pd7SbAs2", "space_group": "I4/mmm", "property": "relaxed structure and formation energy", "method": {"name": "r²SCAN", "program": "dft", "known_error": "On compounds other than oxides and halides in our tests, it missed measured formation enthalpies by 0.06 eV per atom and volumes by 1.6% on average. Its competing phases and elements may have used any of our builds. Put on one zero, their energies agreed within 0.13 meV per atom in nine of ten, but about one magnetic run in fifty ended in another state."}, "notes": ["A learned potential took the relaxation's first steps, and DFT finished it. No distortion of lower symmetry was looked for, except any that an order of spins or orbitals brings, so the crystal may be unstable against one.", "The values with spin–orbit coupling rest on a further run, with no atom moved. All the others leave it out.", "The hull is built from a list of measured and predicted phases of these elements, in the same method. Most of those were relaxed by a learned potential and then loosely by DFT, which in a few left the potential's cell as it was.", "In our tests the cohesive energies of 22 transition metals missed by 0.4 eV per atom on average, and a compound carries its elements' errors in proportion.", "The states at the Fermi level are averaged over about 0.1 eV.", "A label such as Pd1 counts that element's sites, in the structure's order.", "The formation energy is relative to fcc Pd (ferromagnetic in r²SCAN, unlike the real metal; the moments lower that metal by about 10 meV per Pd atom), rhombohedral Sb and black As (not its usual form).", "Our list of phases has no other structure of this formula, so none was compared."], "values": {"formation_energy_eV_per_atom": -0.383, "energy_above_hull_meV_per_atom": 20, "cohesive_energy_eV_per_atom": 4.08, "band_gap_eV": 0.0, "states_at_fermi_level_per_eV_per_atom": 0.51, "unenhanced_sommerfeld_coefficient_mJ_per_K2_per_mol_of_atoms": 1.21, "density_g_per_cm3": 10.19, "volume_Å3_per_atom": 16.56, "magnetic_order": "none", "formation_energy_with_spin_orbit_eV_per_atom": -0.378, "band_gap_with_spin_orbit_eV": 0.0, "states_at_fermi_level_with_spin_orbit_per_eV_per_atom": 0.52, "dimensions_of_bonding": 3, "is_polar": false, "nearest_neighbours_Å": {"Pd–As": 2.49, "Pd–Pd": 2.86, "Pd–Sb": 2.86}, "neighbours": {"Pd1": "8 Pd at 2.86 Å and 4 Sb at 2.90 Å [cuboctahedron]", "Pd2": "4 As at 2.55 Å and 6 Pd (4 at 2.90 and 2 at 2.93 Å) [PdAs₄ tetrahedron]", "Pd3": "2 As at 2.49 Å (111° apart), 7 Pd (2 at 2.86, 4 at 2.90 and 1 at 2.93 Å) and 2 Sb at 2.86 Å", "Sb": "12 Pd (8 at 2.86 and 4 at 2.90 Å) [cuboctahedron]", "As": "8 Pd (4 at 2.49 and 4 at 2.55 Å) [AsPd₈ cube]"}, "lowest_mixture_of_other_formulas": [{"formula": "Pd16SbAs5", "space_group": "P-1", "share_of_atoms": 0.677, "formation_energy_eV_per_atom": -0.391}, {"formula": "Pd8Sb3", "space_group": "R-3c", "share_of_atoms": 0.254, "formation_energy_eV_per_atom": -0.45, "structure_is_from": "the Materials Project"}, {"formula": "PdAs2", "space_group": "Pa-3", "share_of_atoms": 0.069, "formation_energy_eV_per_atom": -0.345, "structure_is_from": "the Materials Project"}], "energy_above_that_mixture_meV_per_atom": 20}, "structure": {"cell": {"a": 4.1, "c": 19.703}, "sites": [["Pd", "2a", 0, 0, 0], ["Pd", "4d", 0, 0.5, 0.25], ["Pd", "8g", 0, 0.5, 0.1011], ["Sb", "2b", 0, 0, 0.5], ["As", "4e", 0, 0, 0.1728]], "relaxed_in": "r²SCAN", "before_relaxation": {"source": "a calculated one from the Alexandria database", "space_group": "I4/mmm", "cell": {"a": 4.113, "c": 20.131}, "sites": [["Pd", "2a", 0, 0, 0], ["Pd", "4d", 0, 0.5, 0.25], ["Pd", "8g", 0, 0.5, 0.1015], ["Sb", "2b", 0, 0, 0.5], ["As", "4e", 0, 0, 0.1732]]}}, "notes_on_the_results": {"notes": ["Through its 4 As, Pd2 shares edges with 6 Pd, and corners with 16 Pd (Pd–As–Pd 107 to 178°). Through its 2 As, Pd3 shares an edge with 1 Pd, and corners with 12 Pd (Pd–As–Pd 71 to 178°). That count leaves out Sb.", "The relaxed crystal is itself among the listed phases, one from Alexandria.", "No lower state came from starting with parallel spins."]}, "run_times": {"relaxation_and_ground_state": ["The learned potential PET-MAD, first guess at the structure, which DFT may not use (10 atoms): 10 s on 4 vCPUs (AMD EPYC).", "r²SCAN single point, 5 runs (10 atoms): from 5 s (243 k-points, light settings) to 11 s (576 k-points) on 4 vCPUs (AMD EPYC), summing to 42 s.", "r²SCAN relaxation (10 atoms, 243 k-points, 7 steps): 10 s on 16 vCPUs (AMD EPYC).", "r²SCAN single point with band energies (10 atoms, 256 k-points, bands at 157 k-points): 10 s on 16 vCPUs (AMD EPYC).", "r²SCAN single point with density of states (10 atoms, 147 k-points, 1,176-point k-mesh for the density of states): 17 s on 4 vCPUs (AMD EPYC).", "r²SCAN+SOC single point with density of states (10 atoms, 147 k-points, 1,176-point k-mesh for the density of states): 29 s on 16 vCPUs (AMD EPYC).", "Together these used 18 vCPU-minutes."]}}